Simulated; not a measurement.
{"formula": "Cu2GaTe3", "space_group": "Cc", "property": "band gap", "method": {"name": "HSE06, without phonons or spin–orbit coupling, but for the values that name the coupling", "program": "dft", "known_error": "In our tests HSE06 closed several narrow gaps, of up to 0.3 eV, and an optical one of 0.75 eV. A zero can also be false where the real crystal has a lower symmetry."}, "notes": ["The calculation keeps the crystal's symmetry, so it could miss a gap that needs orbitals or charges to order, or atoms to pair."], "values": {"band_gap_eV": 0.0, "band_gap_with_spin_orbit_eV": 0.0}, "structure": {"cell": {"a": 7.288, "b": 12.584, "c": 7.222, "beta": 109.46}, "sites": [["Cu", "4a", 0, 0.0826, 0], ["Cu", "4a", 0.0073, 0.25, 0.5014], ["Ga", "4a", 0.0123, 0.4131, 0.0113], ["Te", "4a", 0.372, 0.0873, 0.1216], ["Te", "4a", 0.3756, 0.2563, 0.6301], ["Te", "4a", 0.3919, 0.4158, 0.1293]], "relaxed_in": "r²SCAN+rVV10", "starting_structure": "a calculated one from the Alexandria database"}, "ground_state": {"method": "r²SCAN+rVV10", "program": "dft", "energy_above_hull_meV_per_atom": 0, "band_gap_eV": 0.0, "band_gap_with_spin_orbit_eV": 0.0, "magnetic_order": "none"}, "notes_on_the_results": {"notes": ["When HSE06 is made self-consistent with spin–orbit coupling, there is still no gap."]}, "run_times": {"this_property": ["HSE06 single point with band energies (12 atoms, 60 k-points, bands at 8 k-points): 7.3 min on 16 vCPUs (AMD EPYC).", "HSE06 single point (12 atoms, 60 k-points): 5.7 min on 16 vCPUs (AMD EPYC).", "r²SCAN+SOC single point with band energies (12 atoms, 100 k-points, with a search for the band edges over many further k-points): 39 s on 16 vCPUs (AMD EPYC).", "HSE06+SOC single point with band energies (12 atoms, 60 k-points, bands at 2 k-points): 9.8 min on 16 vCPUs (AMD EPYC).", "r²SCAN single point (12 atoms, 36 k-points): 17 s on 4 vCPUs (Intel Xeon 6975P-C).", "r²SCAN single point (12 atoms, 288 k-points): 25 s on 16 vCPUs (AMD EPYC).", "r²SCAN single point with band energies (12 atoms, 160 k-points, bands at 241 k-points): 51 s on 16 vCPUs (AMD EPYC).", "Together these used 6.6 vCPU-hours."]}}